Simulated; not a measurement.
{"formula": "ScPd6Sb2", "space_group": "C2/m", "property": "optical response and colour of a metal", "method": {"name": "r²SCAN", "program": "dft", "known_error": "In our tests on 21 metals, its reflectance near 633 nm missed the measured one by 4 percentage points in the median, but by 19 to 28 in copper, TiN and AuAl₂, and in an earlier test by 38 in VN."}, "notes": ["The spectrum is that of independent particles, without local fields or spin–orbit coupling. The free electrons' damping isn't calculated, but taken as 0.1 eV. The transitions between bands are smeared by 0.1 eV, and their lifetimes, which would smooth peaks and dips, are left out.", "A reflectance is a flat surface's at normal incidence, and the colour is that of its mirror reflection in daylight. They and ε are means over polarisations. The film is free-standing and has that mean ε, and the sunlight is AM1.5G. The sphere is far smaller than the wavelength, and a value for a range is a mean over photon energy.", "The lowest plasmon is taken as the first energy at which ε₁ rises through zero with an ε₂ under 2, or under 5 if that zero is sharp."], "structure": {"cell": {"a": 9.015, "b": 4.264, "c": 8.274, "beta": 108.09}, "sites": [["Sc", "2a", 0, 0, 0], ["Pd", "4i", 0.0092, 0, 0.3232], ["Pd", "4i", 0.3394, 0, 0.4376], ["Pd", "4i", 0.3477, 0, 0.0945], ["Sb", "4i", 0.3036, 0, 0.7489]], "relaxed_in": "r²SCAN", "starting_structure": "a calculated one from the Alexandria database"}, "values": {"unscreened_plasma_energy_of_free_electrons_eV": 4.09, "least_unscreened_plasma_energy_over_polarisations_eV": 3.78, "polarisation_of_plasmon_and_onset": "in the direction in which the crystal conducts best", "lowest_plasmon_eV": null, "interband_onset_eV": null, "reflectance_percent": {"450 nm": 47, "550 nm": 47, "633 nm": 51, "650 nm": 52}, "permittivity_at_633_nm": {"ε1": -1.1, "ε2": 16}, "interband_ε2": {"0.5 eV": 58, "0.75 eV": 46, "1 eV": 37, "1.25 eV": 27, "1.5 eV": 19, "2 eV": 15, "3 eV": 12, "5 eV": 7.8}, "plasmonic_quality_−ε1/ε2_at_633_nm": 0.07, "colour_CIELAB": {"L*": 75, "a*": 3, "b*": 1, "C*": 3}, "sunlight_absorbed_by_an_opaque_piece_percent": 43, "daylight_through_a_10_nm_film_percent": 31, "width_of_hyperbolic_range_eV": 0.0, "absorption_of_a_small_sphere_in_water_um2_per_um3": {"400 to 700 nm": 18, "700 to 1350 nm": 6.2}, "mean_interband_ε2_from_800_to_2500_nm": 36}, "ground_state": {"method": "r²SCAN", "program": "dft", "energy_above_hull_meV_per_atom": 74, "magnetic_order": "none"}, "notes_on_the_results": {"notes": ["The free electrons' plasma energy is 4.09 eV (4.6 at 24° from a, 3.8 along b and 3.8 at 42° from c). The plasmon is given for light polarised in the direction in which the crystal conducts best. That polarisation's ε₁ first rises through zero at 1.80 eV, but with an ε₂ of 16 that is too damped to count as a plasmon. That polarisation has no plasmon up to 24 eV.", "For light polarised in the direction in which the crystal conducts best, the ε₂ of the transitions between bands is already over 1 at 0.3 eV, the lowest energy that is looked at, so no onset is given.", "At 633 nm, by axis, ε is −2.4 + 14i at 32° from c, −1.3 + 15i along b and 0.49 + 17i at 14° from a. Depending on the polarisation, the reflectance runs from 49 to 53%, a contrast of 4 points.", "The absorption of a small sphere of it in water has no strong, clear peak between 0.5 and 5 eV, but rises to 60 μm² per μm³ by 5 eV. The sphere's plasmon needs ε₁ near −3.5 and a small ε₂.", "From 1.64 eV to 4.63 eV, ε₁ is negative for one polarisation and positive for another, and that is the widest of several such stretches. But to count as hyperbolic it has to be larger in size than ε₂ in both, and no such range is 0.05 eV wide. Within that stretch it comes nearest at 3.62 eV, where ε is −2.0 + 12i at 34° from a and 1.7 + 11i at 52° from c."]}, "run_times": {"this_property": ["r²SCAN single point with independent-particle optics (9 atoms, 400 k-points, 200-point k-mesh for the optics, 157 bands, k·p interpolation between the k-points): 2.5 min on 4 vCPUs (AMD EPYC)."]}}